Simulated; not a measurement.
{"material": "amorphous Al₄₀Zr₂₇Hf₂₂Te₁₁ oxide", "family": "optical oxide films and glasses", "design": {"base": "Al", "second": "Te", "second_percent": 11, "third": "Hf", "third_percent": 22, "fourth": "Zr", "fourth_percent": 27}, "nominal_atomic_percent": {"Al": 14.29, "Hf": 7.86, "O": 64.29, "Te": 3.93, "Zr": 9.64}, "method": "The learned potential PET-MAD-S 1.6 cooled 6 melts of about 99 atoms (starting temperature 3600 to 4400 K) at 79 to 96 K/ps, with its pressure corrected to DFT's, to 45% of their starting temperature, and then to 300 K in a few ps. r²SCAN+rVV10 then relaxed each glass's atoms and volume at 0 K. Springs kept the hot anions from pairing. So fast a quench leaves more disorder than a real glass has, and the composition may really crystallise or unmix. VASP then calculated the cells in r²SCAN+rVV10 at one k-point, without spin. A cell counts as relaxed if no force is over 0.15 eV/Å. A learned potential proposes how the ions follow a strain or a field, and directions in which it slides are pinned. That can leave one cell's modulus a fifth too high. The moduli are Voigt's averages, an upper bound. Neighbours are counted within 1.32 times the cation's usual distance to its three nearest anions, and their means are over the cations. The mean bond length averages each kind of bond's median. The formation energy is from the elements' crystals and molecules, whose runs had their own cutoff and k-meshes, with no correction. The electrons' responses are plain r²SCAN's. The spectrum is of independent electrons on a finer mesh, with the empty bands raised by HSE06's shift. Tauc's line is fitted where α is 30,000 to 200,000 per cm, and no gap is given where it ends well below the cells' lowest transitions. The index is at 633 nm, from ε∞ in a finite field, with that spectrum's dispersion.", "check_against_measurements": {"summary": "Against measurements on dense films and bulk glasses of oxides and oxynitrides, this method's mean error, and its root-mean-square error in a change, were: density 1% low and 5% (45 cases); Young's modulus 18% low and 21% (29 cases); index 1% high and 3% (34 cases); dielectric constant κ 3% low and 37% (76 cases); Tauc gap 13% low and 23% (31 cases, and 1 with no value). Over amorphous materials of all sorts, they were 1% high and 2% for 50 bond lengths, and 1% high and 13% for 53 coordination numbers. No formation energy or thermal conductivity was compared.", "properties": {"density": {"bar": "met", "least_change_taken_as_resolved": "12%"}, "Young's modulus": {"bar": "missed, with an error in a change of 21% (23% among films), against a bar of 11% and 64% for predicting no change", "least_change_taken_as_resolved": "26%"}, "refractive index": {"bar": "missed, with an error in a change of 4.1% among films, against a bar of 3.5% and 19% for predicting no change", "least_change_taken_as_resolved": "7%"}, "dielectric constant κ": {"bar": "missed, with an error in a change of 37% (45% among films), against a bar of 15% and 90% for predicting no change", "least_change_taken_as_resolved": "57%"}, "Tauc gap": {"bar": "missed, with an error in a change of 23%, against a bar of 9% and 39% for predicting no change", "least_change_taken_as_resolved": "26%"}, "mean bond length": {"bar": "missed, with an error in a change of 2.7% among films, against a bar of 2% and 22% for predicting no change", "least_change_taken_as_resolved": "4%"}, "mean coordination number": {"bar": "missed, with an error in a change of 13% (15% among films), against a bar of 10% and 69% for predicting no change", "least_change_taken_as_resolved": "17%"}}}, "density_g_per_cm3": {"mean": 5.729, "standard_error": 0.042, "cells": 6}, "youngs_modulus_gpa": {"mean": 129.77, "standard_error": 4.158, "cells": 6}, "refractive_index": {"mean": 1.994, "standard_error": 0.007, "cells": 4}, "static_dielectric_constant": {"mean": 16.367, "standard_error": 0.768, "cells": 4}, "tauc_gap_ev": {"mean": 4.727, "standard_error": 0.078, "cells": 4}, "mean_coordination": {"mean": 5.561, "standard_error": 0.028, "cells": 6}, "mean_bond_length_angstrom": {"mean": 2.013, "standard_error": 0.002, "cells": 6}, "formation_energy_ev_per_atom": {"mean": -3.197, "standard_error": 0.003, "cells": 6}, "reuss_lower_bound_on_youngs_modulus_gpa": 119.087, "neighbours": {"Al": {"O": {"number": 4.679, "median_distance_angstrom": 1.812}}, "Hf": {"O": {"number": 6.447, "median_distance_angstrom": 2.117}}, "O": {"Al": {"number": 1.029, "median_distance_angstrom": 1.812}, "Hf": {"number": 0.793, "median_distance_angstrom": 2.117}, "Te": {"number": 0.27, "median_distance_angstrom": 1.967}, "Zr": {"number": 0.995, "median_distance_angstrom": 2.149}}, "Te": {"O": {"number": 4.292, "median_distance_angstrom": 1.967}}, "Zr": {"O": {"number": 6.667, "median_distance_angstrom": 2.149}}}, "spectrum": {"note": "Near and below the gap it includes the defect states that so fast a quench leaves.", "photon_energy_ev": [3.7, 4.2, 4.7, 5.2, 5.7, 6.2, 6.7, 7.2, 7.7], "epsilon_2": [0.0, 0.0, 0.014, 0.212, 0.879, 1.699, 2.606, 3.544, 4.113]}, "notes_on_the_results": {"remarks": ["HSE06's highest filled and lowest empty levels at Γ, which may be a defect's, lie 4.90, 4.22, 5.07, 4.94 eV apart in the cells. It puts the six levels on each side of the gap 1.09 eV further apart, on average, than r²SCAN does.", "Tauc's line is fitted to the cells' mean r²SCAN spectrum of independent electrons, raised by that much, where α is 30,000 to 200,000 cm⁻¹. α first reaches 10,000 cm⁻¹ at 5.05 eV and 100,000 cm⁻¹ at 5.70 eV.", "The cells' own indices are 2.001, 1.987, 1.978, 2.011, and those cells' mean density is 5.706 g/cm³."]}, "run_times": ["melt and quench on the learned potential PET-MAD-S 1.6 (with VASP's single points, to correct its pressure), 6 runs (98 to 101 atoms): 7,493 to 9,624 s each on 4 vCPUs (AMD EPYC).", "r²SCAN+rVV10 relaxation in VASP, 6 runs (98 to 101 atoms): 387 to 886 s each on 16 vCPUs (AMD EPYC).", "r²SCAN response to a field in VASP, 4 runs (98 to 101 atoms): 779 to 1,968 s each on 16 vCPUs (AMD EPYC, Intel Xeon).", "r²SCAN+rVV10 force constants in VASP, 4 runs (98 to 101 atoms): 548 to 739 s each on 16 vCPUs (AMD EPYC).", "r²SCAN+rVV10 elastic constants in VASP, 6 runs (98 to 101 atoms): 669 to 1,739 s each on 16 vCPUs (AMD EPYC).", "HSE06 levels in VASP, 4 runs (98 to 101 atoms): 142 to 216 s each on 16 vCPUs (AMD EPYC, Intel Xeon).", "r²SCAN optical spectrum in VASP, 4 runs (98 to 101 atoms): 504 to 908 s each on 16 vCPUs (AMD EPYC)."]}